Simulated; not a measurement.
{"material": "amorphous InLuO₃ on GaN", "family": "amorphous insulators on GaN and silicon carbide", "design": {"channel": "GaN", "host": "Lu", "guest": "In", "share": 0.5, "nitrogen": 0}, "what": "one cell of amorphous InLuO₃", "formula": "In22Lu22O66", "method": "Quenched from the melt with the learned potential PET-MAD, which also gave the vibrations, and relaxed with its cell in r²SCAN (our DFT code). The gap with vibrations is from one snapshot, so its difference from the gap at rest is noisy. A gap is at Γ. It passes over one filled level for every 20 anions, and up to as many empty ones that are spread over fewer than ten atoms. The optical permittivity is from r²SCAN in VASP.", "check_against_measurements": {"summary": "Barriers for holes were compared with 18 photoemission values from three groups, mostly of simple oxides on GaN. A change of insulator within one group's values was 0.63 eV off, against 1.03 eV for predicting no change, but among the metal oxides alone it was hardly better than predicting no change. Barriers for electrons failed the same check (1.6 eV off, no better than no change), and oxynitrides, the interface's own dipole and the other properties are unchecked.", "properties": {"barrier for holes": {"bar": "missed, with an error in a change of 0.63 eV, where 0.5 was allowed and predicting no change gives 1.03", "least_change_taken_as_resolved": "0.65 eV"}}, "failed": {"barrier for electrons": "an error in a change of 1.63 eV, against a bar of 0.50 and 1.60 for predicting no change"}}, "known_limit": "Against 12 measured cases on GaN and SiC, ten of this method's conduction edges were within about 0.8 eV, as often high as low. MgO's was about 3 eV too low, and that of an oxide of Al and Ti 1.5 eV too high. So a change in the barrier for electrons between insulators was no better than predicting none.", "caveats": ["By our own rule, a cell is partly crystallised if its cations' strongest Bragg peak is over half a perfect crystal's. Glassy ones have 0.15 to 0.4 of it, and some lie between.", "The hybrid's gaps of these glasses can miss those of real films by about 2 eV either way. Silica's is 9.9 eV against a measured 8.9 (Afanas'ev and Stesmans, 2000), and MgO's barriers on GaN are 2.3 eV for holes and 0.1 for electrons, against a measured 1.2 and 2.8 (Supardan and colleagues, 2019)."], "quench_ps": 13.8, "partly_crystallised": false, "density_g_cm3": 8.091, "optical_permittivity_zz": 3.974, "gap_ev": {"r2scan": 2.244, "hse06": 3.271, "dielectric_dependent_pbe0": 4.016, "dielectric_dependent_pbe0_with_vibrations": 3.935}, "cations": {"In": {"anions_around": 5.409, "median_bond_angstrom": 2.164}, "Lu": {"anions_around": 6.227, "median_bond_angstrom": 2.237}}, "largest_force_left_ev_angstrom": 0.038, "structure_from_learned_potential": {"lattice_angstrom": [[11.513, 0.0, 0.0], [0.0, 11.513, 0.0], [0.0, 0.0, 11.513]], "sites_fractional": [["O", 0.8433, 0.6577, 0.3347], ["Lu", 0.1198, 0.1957, 0.7796], ["O", 0.3687, 0.7986, 0.1803], ["O", 0.6768, 0.8925, 0.9658], ["O", 0.2677, 0.1717, 0.675], ["Lu", 0.6826, 0.0334, 0.4813], ["Lu", 0.3261, 0.3588, 0.0237], ["Lu", 0.0271, 0.9426, 0.9563], ["In", 0.9623, 0.433, 0.6754], ["O", 0.5042, 0.4328, 0.0591], ["In", 0.0742, 0.6173, 0.9602], ["O", 0.0003, 0.7716, 0.8925], ["O", 0.1396, 0.37, 0.6794], ["O", 0.354, 0.3693, 0.8418], ["O", 0.451, 0.2705, 0.2744], ["O", 0.0359, 0.0214, 0.5402], ["In", 0.3143, 0.7815, 0.9815], ["O", 0.0788, 0.0159, 0.7914], ["Lu", 0.4316, 0.8491, 0.358], ["O", 0.0689, 0.8535, 0.3043], ["In", 0.5493, 0.8217, 0.0822], ["In", 0.8457, 0.4571, 0.1182], ["In", 0.3548, 0.7351, 0.6907], ["O", 0.5832, 0.4418, 0.4297], ["O", 0.2402, 0.4422, 0.4271], ["O", 0.7292, 0.4201, 0.253], ["O", 0.1667, 0.7193, 0.099], ["In", 0.6025, 0.7863, 0.5836], ["O", 0.9101, 0.8097, 0.6839], ["O", 0.1, 0.5734, 0.2849], ["Lu", 0.7878, 0.2368, 0.2695], ["In", 0.4484, 0.2641, 0.729], ["O", 0.8599, 0.0798, 0.3432], ["O", 0.4432, 0.9231, 0.9654], ["O", 0.6895, 0.1794, 0.1118], ["Lu", 0.7733, 0.0499, 0.9958], ["O", 0.6929, 0.8887, 0.7095], ["In", 0.3404, 0.0736, 0.9695], ["O", 0.7781, 0.4141, 0.6373], ["O", 0.8172, 0.1037, 0.5941], ["In", 0.1059, 0.3911, 0.3021], ["O", 0.363, 0.1643, 0.4702], ["O", 0.6956, 0.6348, 0.845], ["O", 0.1172, 0.2416, 0.4139], ["Lu", 0.2755, 0.163, 0.3065], ["In", 0.9598, 0.9889, 0.2335], ["In", 0.0789, 0.2119, 0.0956], ["In", 0.1473, 0.8954, 0.4726], ["O", 0.4987, 0.6314, 0.6382], ["O", 0.2425, 0.8758, 0.6319], ["O", 0.3549, 0.0541, 0.1753], ["Lu", 0.3732, 0.0203, 0.6155], ["O", 0.6863, 0.143, 0.8654], ["In", 0.568, 0.9642, 0.8249], ["Lu", 0.6108, 0.29, 0.9658], ["O", 0.5865, 0.1788, 0.6052], ["O", 0.2141, 0.3076, 0.1801], ["O", 0.5438, 0.7103, 0.4161], ["Lu", 0.5293, 0.1185, 0.1957], ["O", 0.4679, 0.687, 0.9788], ["O", 0.2101, 0.9398, 0.0049], ["O", 0.7306, 0.6337, 0.574], ["O", 0.9407, 0.2578, 0.7401], ["Lu", 0.7984, 0.794, 0.8389], ["In", 0.2471, 0.3002, 0.5437], ["O", 0.5825, 0.9135, 0.2412], ["O", 0.6365, 0.1614, 0.3539], ["O", 0.2909, 0.7058, 0.4058], ["O", 0.2419, 0.7023, 0.8351], ["O", 0.1958, 0.2014, 0.9543], ["Lu", 0.1409, 0.5942, 0.4772], ["O", 0.9448, 0.0961, 0.0591], ["In", 0.2736, 0.6401, 0.2301], ["Lu", 0.6436, 0.5277, 0.7071], ["O", 0.7499, 0.8572, 0.4523], ["O", 0.961, 0.5339, 0.5184], ["Lu", 0.781, 0.4778, 0.4499], ["O", 0.5143, 0.9472, 0.4963], ["O", 0.861, 0.3117, 0.4256], ["O", 0.9194, 0.8649, 0.1131], ["Lu", 0.0875, 0.757, 0.7227], ["Lu", 0.233, 0.4948, 0.7816], ["O", 0.8664, 0.9716, 0.8611], ["O", 0.045, 0.57, 0.7739], ["In", 0.9582, 0.1688, 0.4769], ["O", 0.9373, 0.5961, 0.0729], ["Lu", 0.7435, 0.2391, 0.7078], ["O", 0.7318, 0.4302, 0.9892], ["O", 0.4539, 0.2047, 0.0265], ["O", 0.2802, 0.9651, 0.3742], ["O", 0.4357, 0.0897, 0.795], ["O", 0.2587, 0.5965, 0.6222], ["In", 0.9259, 0.994, 0.6889], ["In", 0.6864, 0.7542, 0.3073], ["Lu", 0.9796, 0.7096, 0.2116], ["In", 0.5159, 0.2685, 0.4587], ["O", 0.9618, 0.3283, 0.1854], ["In", 0.6096, 0.5751, 0.9956], ["O", 0.1944, 0.4849, 0.9703], ["Lu", 0.4197, 0.5511, 0.4729], ["O", 0.1191, 0.0793, 0.2185], ["O", 0.4658, 0.8691, 0.7051], ["O", 0.6541, 0.6793, 0.1441], ["Lu", 0.2208, 0.9189, 0.1939], ["In", 0.542, 0.4313, 0.2404], ["O", 0.6003, 0.3563, 0.7878], ["O", 0.4079, 0.5388, 0.2779], ["Lu", 0.876, 0.7292, 0.5169], ["O", 0.4148, 0.3775, 0.584], ["O", 0.0618, 0.7495, 0.5336]]}, "structure_after_r2scan": {"lattice_angstrom": [[11.525, -0.159, -0.021], [-0.159, 11.378, 0.102], [-0.021, 0.102, 11.634]], "sites_fractional": [["O", 0.8436, 0.6528, 0.342], ["Lu", 0.1223, 0.1859, 0.7737], ["O", 0.3724, 0.7966, 0.1828], ["O", 0.6788, 0.8835, 0.9696], ["O", 0.272, 0.1711, 0.6734], ["Lu", 0.6865, 0.0267, 0.4598], ["Lu", 0.3278, 0.3671, 0.0241], ["Lu", 0.0251, 0.9428, 0.9667], ["In", 0.958, 0.4212, 0.6775], ["O", 0.5075, 0.434, 0.0591], ["In", 0.0707, 0.6179, 0.9603], ["O", 0.0013, 0.7739, 0.8926], ["O", 0.1348, 0.3622, 0.6735], ["O", 0.3444, 0.3733, 0.8413], ["O", 0.4512, 0.2703, 0.2711], ["O", 0.0304, 0.0233, 0.5486], ["In", 0.312, 0.7772, 0.9786], ["O", 0.0811, 0.9991, 0.7878], ["Lu", 0.4307, 0.8456, 0.36], ["O", 0.0648, 0.8545, 0.312], ["In", 0.5458, 0.82, 0.0886], ["In", 0.8438, 0.457, 0.1136], ["In", 0.3544, 0.7353, 0.684], ["O", 0.5877, 0.4432, 0.4279], ["O", 0.2343, 0.4432, 0.4285], ["O", 0.7307, 0.421, 0.2504], ["O", 0.1657, 0.7233, 0.1057], ["In", 0.6092, 0.7869, 0.587], ["O", 0.9106, 0.8192, 0.6861], ["O", 0.0988, 0.5738, 0.292], ["Lu", 0.7913, 0.239, 0.2642], ["In", 0.4374, 0.2697, 0.7317], ["O", 0.8587, 0.08, 0.3426], ["O", 0.4464, 0.9239, 0.9699], ["O", 0.6898, 0.1808, 0.1085], ["Lu", 0.7706, 0.0476, 0.9985], ["O", 0.6974, 0.8919, 0.7157], ["In", 0.3412, 0.0739, 0.9684], ["O", 0.7762, 0.4041, 0.6353], ["O", 0.803, 0.1039, 0.5811], ["In", 0.1021, 0.3886, 0.3032], ["O", 0.3591, 0.1633, 0.4656], ["O", 0.6916, 0.6357, 0.8423], ["O", 0.1181, 0.2327, 0.4076], ["Lu", 0.2768, 0.1629, 0.2999], ["In", 0.9601, 0.9904, 0.2365], ["In", 0.0784, 0.2152, 0.0924], ["In", 0.1479, 0.909, 0.4721], ["O", 0.5015, 0.6315, 0.6387], ["O", 0.2556, 0.8895, 0.6235], ["O", 0.3539, 0.0541, 0.1692], ["Lu", 0.3936, 0.0295, 0.6151], ["O", 0.6837, 0.1387, 0.8652], ["In", 0.5684, 0.9606, 0.8299], ["Lu", 0.6113, 0.2894, 0.9632], ["O", 0.5705, 0.1715, 0.6054], ["O", 0.2124, 0.3129, 0.1775], ["O", 0.5453, 0.7082, 0.4193], ["Lu", 0.5285, 0.1202, 0.1923], ["O", 0.4643, 0.6856, 0.9802], ["O", 0.2115, 0.937, 0.9994], ["O", 0.7351, 0.6332, 0.5777], ["O", 0.9386, 0.2278, 0.7238], ["Lu", 0.8024, 0.7928, 0.8408], ["In", 0.2452, 0.2975, 0.5394], ["O", 0.5857, 0.9181, 0.2433], ["O", 0.6371, 0.168, 0.3495], ["O", 0.2955, 0.7025, 0.4068], ["O", 0.2344, 0.7136, 0.825], ["O", 0.1887, 0.1994, 0.9494], ["Lu", 0.1428, 0.5976, 0.4851], ["O", 0.9402, 0.0974, 0.0629], ["In", 0.2736, 0.6348, 0.2318], ["Lu", 0.6441, 0.5263, 0.7051], ["O", 0.7549, 0.8519, 0.4509], ["O", 0.9611, 0.5398, 0.5297], ["Lu", 0.7845, 0.4795, 0.4479], ["O", 0.5197, 0.9438, 0.4939], ["O", 0.8752, 0.3199, 0.4159], ["O", 0.925, 0.8632, 0.117], ["Lu", 0.0979, 0.8188, 0.7276], ["Lu", 0.2201, 0.4964, 0.7834], ["O", 0.8695, 0.9767, 0.867], ["O", 0.0332, 0.5294, 0.8031], ["In", 0.9562, 0.1721, 0.4804], ["O", 0.9365, 0.6011, 0.0765], ["Lu", 0.7268, 0.2287, 0.7008], ["O", 0.731, 0.4345, 0.9845], ["O", 0.4522, 0.2095, 0.0247], ["O", 0.2813, 0.9633, 0.3651], ["O", 0.436, 0.0902, 0.7996], ["O", 0.2671, 0.5869, 0.623], ["In", 0.908, 0.0076, 0.6931], ["In", 0.6875, 0.7479, 0.3115], ["Lu", 0.9804, 0.7067, 0.2186], ["In", 0.515, 0.2679, 0.4561], ["O", 0.9611, 0.3296, 0.1793], ["In", 0.6083, 0.5793, 0.9937], ["O", 0.2096, 0.5047, 0.9783], ["Lu", 0.4214, 0.5492, 0.4741], ["O", 0.1215, 0.0759, 0.2088], ["O", 0.4714, 0.868, 0.7057], ["O", 0.646, 0.6734, 0.1514], ["Lu", 0.2202, 0.9127, 0.1904], ["In", 0.5451, 0.437, 0.2392], ["O", 0.5964, 0.3523, 0.7855], ["O", 0.4073, 0.5347, 0.2801], ["Lu", 0.886, 0.7301, 0.526], ["O", 0.4162, 0.3759, 0.5788], ["O", 0.0739, 0.757, 0.5475]]}, "run_times": ["r²SCAN and HSE06 on the channel's crystal in our DFT code (4 atoms): 11 s on 16 vCPUs (Intel Xeon).", "melt, quench and vibrations of the glass with PET-MAD, 6 runs (110 atoms): 2,014 to 2,132 s each on 4 vCPUs (AMD EPYC).", "r²SCAN relaxation of the glass in our DFT code, 6 runs (110 atoms): 348 to 1,799 s each on 16 vCPUs (Intel Xeon).", "levels of the glass in our DFT code, once with HSE06 and twice with dielectric-dependent PBE0, 6 runs (110 atoms): 777 to 2,196 s each on 16 vCPUs (Intel Xeon).", "melt and quench of the insulator on the channel with PET-MAD, 10 runs (292 atoms): 897 to 1,682 s each on 16 vCPUs (AMD EPYC, Intel Xeon).", "r²SCAN relaxation of the stack in our DFT code, 10 runs (382 atoms): 546 to 1,204 s each on 16 vCPUs (Intel Xeon)."]}